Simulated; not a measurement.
{"formula": "YCu2", "space_group": "P6/mmm", "property": "plasma frequency and Fermi velocity", "method": {"name": "r²SCAN", "program": "The DFT code and BoltzTraP2 26.3.1", "known_error": "In our tests on 28 metals, its plasma frequencies missed the measured ones by 13% in the median and were mostly too high, most of all in the magnets Fe and FeSn, at 1.7 and 2.6 times the measured."}, "notes": ["BoltzTraP2 interpolated the bands from 300 irreducible k-points. The sums over the Fermi surface are at 300 K, without spin–orbit coupling. The plasma frequency is Drude's, unscreened. All electrons are taken to have one mean free path λ, which isn't calculated. Correlations that make electrons heavier are left out."], "structure": {"cell": {"a": 4.193, "c": 3.585}, "sites": [["Y", "1a", 0, 0, 0], ["Cu", "2d", "1/3", "2/3", 0.5]], "relaxed_in": "r²SCAN", "starting_structure": "a calculated one from the Open Quantum Materials Database"}, "values": {"plasma_frequency_eV": 5.53, "rms_fermi_velocity_1e5_m_per_s": 6.48, "resistivity_times_mean_free_path_1e-16_ohm_m2": 11.0, "lowest_plasma_frequency_eV": 4.51, "highest_plasma_frequency_eV": 5.97, "resistivity_times_mean_free_path_along_best_axis_1e-16_ohm_m2": 9.79, "resistivity_times_mean_free_path_along_worst_axis_1e-16_ohm_m2": 14.8}, "ground_state": {"method": "r²SCAN", "program": "dft", "energy_above_hull_meV_per_atom": 9, "magnetic_order": "none"}, "notes_on_the_results": {"notes": ["The plasma frequency is 5.97 eV in the ab plane and 4.51 along c, with a root mean square of 5.53. On their own k-mesh, these sums have 0.51 states per eV and atom at the Fermi level.", "The resistivity times λ is 9.79 × 10⁻¹⁶ Ω m² in the ab plane and 14.8 along c, with a harmonic mean of 11.0.", "The remaining notes are on the crystal's structure and ground state.", "The crystal lies 9 meV per atom above another structure of this formula, a measured one (COD 2310298) in space group Imma."]}, "run_times": {"this_property": ["r²SCAN single point with band energies, 3 runs (3 atoms, 1,100 k-points): from 7 s (bands at 320 k-points) to 11 s (bands at 300 k-points) on 4 vCPUs (AMD EPYC), summing to 27 s.", "BoltzTraP2, band interpolation and Boltzmann transport, 2 runs (3 atoms, 4 bands): 9 s (112 irreducible k-points) and 12 s (300 irreducible k-points) on 4 vCPUs (AMD EPYC).", "Together these used 3.2 vCPU-minutes."]}}